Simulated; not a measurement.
{"material": "amorphous Si₈₁B₁₉ oxynitride with 7% N", "family": "silicate glasses and oxynitrides", "design": {"base": "Si", "second": "B", "second_percent": 19, "third": null, "third_percent": 0, "fourth": null, "fourth_percent": 0, "nitrogen": 7}, "nominal_atomic_percent": {"B": 6.69, "N": 4.54, "O": 60.26, "Si": 28.52}, "method": "One cell of this glass, which learned potentials quenched from the melt and DFT then relaxed. One cell's values scatter about the glass's. Springs kept the hot anions from pairing. So fast a quench leaves more disorder than a real glass has, and the composition may really crystallise or unmix. VASP then calculated the cells in r²SCAN+rVV10 at one k-point, without spin. A cell counts as relaxed if no force is over 0.15 eV/Å. A learned potential proposes how the ions follow a strain or a field, and directions in which it slides are pinned. That can leave one cell's modulus a fifth too high. The moduli are Voigt's averages, an upper bound. Neighbours are counted within 1.32 times the cation's usual distance to its three nearest anions, and their means are over the cations. The mean bond length averages each kind of bond's median. The formation energy is from the elements' crystals and molecules, whose runs had their own cutoff and k-meshes, with no correction. The electrons' responses are plain r²SCAN's. The spectrum is of independent electrons on a finer mesh, with the empty bands raised by HSE06's shift. Tauc's line is fitted where α is 30,000 to 200,000 per cm, and no gap is given where it ends well below the cells' lowest transitions. The index is at 633 nm, from ε∞ in a finite field, with that spectrum's dispersion.", "check_against_measurements": {"summary": "Against measurements on dense films and bulk glasses of oxides and oxynitrides, this method's mean error, and its root-mean-square error in a change, were: density 1% low and 5% (45 cases); Young's modulus 18% low and 21% (29 cases); index 1% high and 3% (34 cases); dielectric constant κ 3% low and 37% (76 cases); Tauc gap 13% low and 23% (31 cases, and 1 with no value). Over amorphous materials of all sorts, they were 1% high and 2% for 50 bond lengths, and 1% high and 13% for 53 coordination numbers. No formation energy or thermal conductivity was compared.", "properties": {"density": {"bar": "met", "least_change_taken_as_resolved": "12%"}, "Young's modulus": {"bar": "missed, with an error in a change of 21% (23% among films), against a bar of 11% and 64% for predicting no change", "least_change_taken_as_resolved": "26%"}, "refractive index": {"bar": "missed, with an error in a change of 4.1% among films, against a bar of 3.5% and 19% for predicting no change", "least_change_taken_as_resolved": "7%"}, "dielectric constant κ": {"bar": "missed, with an error in a change of 37% (45% among films), against a bar of 15% and 90% for predicting no change", "least_change_taken_as_resolved": "57%"}, "Tauc gap": {"bar": "missed, with an error in a change of 23%, against a bar of 9% and 39% for predicting no change", "least_change_taken_as_resolved": "26%"}, "mean bond length": {"bar": "missed, with an error in a change of 2.7% among films, against a bar of 2% and 22% for predicting no change", "least_change_taken_as_resolved": "4%"}, "mean coordination number": {"bar": "missed, with an error in a change of 13% (15% among films), against a bar of 10% and 69% for predicting no change", "least_change_taken_as_resolved": "17%"}}}, "caution": "Some of these results are doubtful; see the notes after them.", "atoms_in_the_cell": {"B": 7, "N": 5, "O": 61, "Si": 29}, "density_g_per_cm3": 2.199, "youngs_modulus_gpa": 58.257, "mean_coordination": 3.75, "mean_bond_length_angstrom": 1.593, "formation_energy_ev_per_atom": -2.713, "static_dielectric_constant": 3.917, "refractive_index": 1.495, "tauc_gap_ev": 6.858, "bulk_modulus_gpa": 35.174, "shear_modulus_gpa": 23.798, "electronic_dielectric_constant": 2.208, "hse06_gap_between_levels_at_gamma_ev": 6.225, "failures": [], "structure_from_the_learned_potential": {"cubic_cell_side_angstrom": 11.341, "positions_angstrom": {"B": [[7.855, 6.522, 3.738], [0.134, 4.046, 2.881], [1.429, 9.246, 11.279], [8.539, 7.077, 7.908], [7.123, 2.555, 6.664], [8.021, 10.901, 10.53], [4.014, 2.328, 0.48]], "N": [[8.543, 0.373, 9.423], [3.573, 1.204, 0.072], [5.572, 8.428, 8.655], [1.613, 7.981, 10.587], [8.756, 0.058, 0.358]], "O": [[4.475, 3.475, 0.811], [4.752, 9.032, 11.318], [11.061, 4.363, 10.506], [4.794, 4.694, 5.66], [10.679, 4.14, 1.776], [2.252, 5.553, 5.707], [4.334, 8.241, 2.38], [0.137, 3.996, 5.907], [5.845, 10.313, 2.047], [1.748, 10.507, 10.91], [0.852, 6.688, 8.317], [6.949, 3.996, 1.356], [8.57, 2.704, 11.009], [4.345, 7.092, 6.502], [6.753, 2.818, 5.372], [3.759, 6.403, 3.951], [3.025, 11.269, 5.487], [9.799, 9.381, 5.063], [0.734, 10.259, 6.089], [3.296, 1.47, 8.493], [7.279, 9.525, 4.166], [4.664, 10.78, 9.438], [6.732, 3.473, 7.616], [11.267, 6.616, 5.786], [8.857, 5.254, 0.171], [1.873, 3.098, 9.959], [7.016, 9.982, 10.447], [9.605, 6.249, 7.791], [10.885, 1.706, 10.513], [4.363, 3.837, 8.977], [5.212, 3.539, 3.293], [10.186, 0.997, 2.409], [2.386, 6.581, 1.626], [7.837, 1.426, 6.957], [5.459, 0.04, 4.444], [0.599, 2.819, 3.245], [7.699, 0.465, 2.943], [8.777, 7.436, 3.625], [7.011, 5.641, 3.803], [3.456, 6.557, 9.01], [0.968, 8.897, 1.22], [2.799, 8.634, 8.111], [0.999, 1.52, 6.283], [8.266, 7.888, 8.996], [10.63, 8.597, 7.417], [5.825, 1.745, 9.274], [9.803, 11.1, 7.072], [6.705, 4.247, 10.103], [4.924, 5.759, 1.727], [3.242, 10.487, 1.697], [1.292, 0.969, 1.465], [11.188, 6.463, 0.767], [7.433, 10.128, 7.566], [11.184, 2.886, 8.26], [4.232, 2.207, 5.278], [5.134, 0.425, 7.022], [0.467, 5.159, 3.622], [7.628, 7.434, 6.893], [0.902, 0.343, 3.949], [9.304, 9.794, 2.511], [2.216, 3.555, 7.434]], "Si": [[0.254, 3.009, 9.827], [1.202, 7.316, 0.794], [3.826, 6.733, 2.397], [10.563, 9.847, 6.402], [4.161, 7.678, 8.003], [10.44, 5.072, 0.47], [4.731, 0.754, 8.563], [7.137, 8.592, 7.988], [8.804, 9.063, 3.863], [8.379, 0.12, 7.752], [5.502, 9.547, 9.995], [0.79, 2.961, 6.942], [5.921, 3.355, 9.009], [10.966, 7.018, 7.326], [0.736, 5.333, 5.219], [2.447, 0.152, 0.69], [2.072, 7.472, 9.055], [0.395, 1.278, 2.751], [5.464, 4.256, 1.89], [1.442, 0.211, 5.457], [4.536, 9.555, 1.506], [3.8, 5.944, 5.48], [9.316, 1.32, 10.649], [4.463, 0.635, 5.558], [5.296, 3.375, 4.891], [6.536, 10.782, 3.43], [7.77, 4.063, 11.314], [2.972, 3.034, 8.755], [8.979, 11.328, 2.037]]}}, "structure_relaxed_by_dft": {"cubic_cell_side_angstrom": 11.35, "positions_angstrom": {"B": [[7.861, 6.524, 3.761], [0.122, 4.053, 2.887], [1.439, 9.257, 11.296], [8.555, 7.089, 7.919], [7.128, 2.549, 6.662], [8.021, 10.91, 10.535], [4.025, 2.305, 0.482]], "N": [[8.55, 0.374, 9.428], [3.592, 1.188, 0.04], [5.578, 8.432, 8.661], [1.634, 7.984, 10.606], [8.757, 0.057, 0.358]], "O": [[4.473, 3.46, 0.816], [4.748, 9.05, 11.324], [11.075, 4.359, 10.522], [4.795, 4.701, 5.672], [10.67, 4.152, 1.781], [2.253, 5.569, 5.706], [4.333, 8.246, 2.374], [0.144, 4.003, 5.92], [5.857, 10.312, 2.05], [1.752, 10.519, 10.927], [0.861, 6.691, 8.328], [6.946, 3.998, 1.351], [8.577, 2.702, 11.028], [4.346, 7.108, 6.505], [6.741, 2.81, 5.372], [3.776, 6.407, 3.953], [3.026, 11.277, 5.484], [9.799, 9.384, 5.084], [0.74, 10.263, 6.092], [3.298, 1.472, 8.492], [7.284, 9.552, 4.183], [4.665, 10.78, 9.426], [6.737, 3.465, 7.618], [11.272, 6.623, 5.799], [8.86, 5.26, 0.161], [1.877, 3.094, 9.971], [7.017, 9.988, 10.441], [9.617, 6.254, 7.811], [10.895, 1.699, 10.533], [4.37, 3.831, 8.987], [5.212, 3.555, 3.296], [10.204, 0.994, 2.39], [2.381, 6.583, 1.638], [7.853, 1.426, 6.951], [5.457, 0.056, 4.436], [0.595, 2.824, 3.238], [7.706, 0.475, 2.944], [8.768, 7.45, 3.637], [7.029, 5.633, 3.819], [3.466, 6.556, 9.017], [0.967, 8.899, 1.232], [2.804, 8.643, 8.128], [1.005, 1.521, 6.289], [8.275, 7.908, 9.006], [10.643, 8.602, 7.432], [5.828, 1.74, 9.281], [9.817, 11.108, 7.083], [6.718, 4.243, 10.104], [4.917, 5.759, 1.717], [3.254, 10.507, 1.7], [1.317, 0.987, 1.467], [11.193, 6.47, 0.753], [7.441, 10.141, 7.572], [11.199, 2.884, 8.273], [4.22, 2.217, 5.276], [5.141, 0.439, 7.019], [0.457, 5.166, 3.632], [7.641, 7.452, 6.895], [0.898, 0.347, 3.951], [9.308, 9.807, 2.526], [2.222, 3.563, 7.443]], "Si": [[0.255, 3.001, 9.843], [1.2, 7.321, 0.799], [3.825, 6.738, 2.399], [10.578, 9.854, 6.417], [4.167, 7.685, 8.01], [10.443, 5.075, 0.469], [4.732, 0.753, 8.565], [7.141, 8.606, 7.993], [8.808, 9.077, 3.879], [8.39, 0.126, 7.756], [5.506, 9.554, 10.0], [0.795, 2.961, 6.951], [5.929, 3.351, 9.013], [10.979, 7.022, 7.342], [0.735, 5.342, 5.227], [2.462, 0.161, 0.684], [2.081, 7.476, 9.07], [0.402, 1.281, 2.746], [5.459, 4.257, 1.884], [1.441, 0.21, 5.458], [4.54, 9.565, 1.507], [3.804, 5.956, 5.485], [9.321, 1.315, 10.658], [4.46, 0.644, 5.557], [5.29, 3.384, 4.895], [6.54, 10.802, 3.432], [7.776, 4.063, 11.322], [2.974, 3.034, 8.763], [8.988, 11.34, 2.037]]}}, "notes_on_the_results": {"known_limit": "Over the 6 cells of amorphous Si₈₁B₁₉ oxynitride with 7% N, 5 of the 40 B atoms have only two neighbours. The learned potential's fast quench often leaves such atoms, so boron's coordination here, and the properties that depend on it, needn't be a real glass's."}, "run_times": ["melt and quench on the learned potential PET-MAD-S 1.6 (with VASP's single points, to correct its pressure), 6 runs (97 to 102 atoms): 5,660 to 6,515 s each on 4 vCPUs (AMD EPYC).", "r²SCAN+rVV10 relaxation in VASP, 6 runs (97 to 102 atoms): 215 to 400 s each on 16 vCPUs (AMD EPYC, Intel Xeon).", "r²SCAN response to a field in VASP, 4 runs (97 to 102 atoms): 1,132 to 2,613 s each on 16 vCPUs (AMD EPYC, Intel Xeon).", "r²SCAN response to a field in VASP (again, by damped steps, as the Born charges had missed their sum rule), 2 runs (97 to 102 atoms): 902 to 3,112 s each on 16 vCPUs (AMD EPYC, Intel Xeon).", "r²SCAN+rVV10 force constants in VASP, 4 runs (97 to 102 atoms): 406 to 681 s each on 16 vCPUs (AMD EPYC, Intel Xeon).", "r²SCAN+rVV10 elastic constants in VASP, 6 runs (97 to 102 atoms): 675 to 1,366 s each on 16 vCPUs (AMD EPYC, Intel Xeon).", "HSE06 levels in VASP, 4 runs (97 to 102 atoms): 130 to 234 s each on 16 vCPUs (AMD EPYC, Intel Xeon).", "r²SCAN optical spectrum in VASP, 4 runs (97 to 102 atoms): 518 to 785 s each on 16 vCPUs (AMD EPYC, Intel Xeon)."]}